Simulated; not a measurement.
{"series": "Ions by the loss of X from CFX, in the gas", "what_changes": "the ligand X", "about": "These values are gathered from the members' own records, and the series may have further members that aren't given here. A pair of members is compared in the methods that have both. The methods disagree on it if two put it in opposite orders, each by more than any stated margin, and it's otherwise too close to tell if one is within that margin. Signs are counted likewise. A percentage is null where the mean size is within the margin. Agreement between methods doesn't show that they're right.", "quantities": [{"quantity": "the threshold at 0 K of dissociative attachment, with the electron on what is lost, in eV", "methods_and_checks": ["A threshold is the least energy that an electron has to bring for the parts at rest, with no barrier or resonance calculated, and a negative one means that the step gives out energy. Single points in PySCF, in a triple-zeta basis with diffuse functions (quadruple zeta for CCSD(T)), on ωB97X-D3(BJ) structures, with a shared spin–orbit shift and, unless the value is vertical, zero-point energy. A member may never have been made. Each ion has the lowest form that any start reached. Other isomers weren't searched for, and may lie lower. Thresholds of attachment aren't checked against measurements."], "members": [{"member": "e⁻ + CF2 → CF + F⁻ (X = F)", "ωB97M-V": 2.04, "PBE0-D3(BJ)": 2.02, "r²SCAN-D4": 1.99, "B2GP-PLYP-D3(BJ)": 1.84, "CCSD(T)": 1.94}, {"member": "e⁻ + CFCl → CF + Cl⁻ (X = Cl)", "ωB97M-V": -0.12, "PBE0-D3(BJ)": -0.06, "r²SCAN-D4": -0.08, "B2GP-PLYP-D3(BJ)": -0.23, "CCSD(T)": -0.15}, {"member": "e⁻ + CFBr → CF + Br⁻ (X = Br)", "ωB97M-V": -0.58, "PBE0-D3(BJ)": -0.5, "r²SCAN-D4": -0.48, "B2GP-PLYP-D3(BJ)": -0.66, "CCSD(T)": -0.61}, {"member": "e⁻ + CFI → CF + I⁻ (X = I)", "ωB97M-V": -1.07, "PBE0-D3(BJ)": -0.94, "r²SCAN-D4": -0.9, "B2GP-PLYP-D3(BJ)": -1.08, "CCSD(T)": -1.04}], "agreement": {"margin": 0.05, "all methods": {"on_each_member's_sign": {"agree": 4, "disagree": 0}, "on_each_pair's_order": {"agree": 6, "disagree": 0}}, "PBE0-D3(BJ) against ωB97M-V": {"on_each_member's_sign": {"agree": 4, "disagree": 0}, "on_each_pair's_order": {"agree": 6, "disagree": 0}, "mean_difference": 0.0625, "mean_absolute_difference_as_percent_of_the_mean_size": 7.6, "mean_absolute_difference_in_changes_between_members_as_percent_of_their_mean_size": 4.8}, "r²SCAN-D4 against ωB97M-V": {"on_each_member's_sign": {"agree": 4, "disagree": 0}, "on_each_pair's_order": {"agree": 6, "disagree": 0}, "mean_difference": 0.065, "mean_absolute_difference_as_percent_of_the_mean_size": 9.4, "mean_absolute_difference_in_changes_between_members_as_percent_of_their_mean_size": 7.4}, "B2GP-PLYP-D3(BJ) against ωB97M-V": {"on_each_member's_sign": {"agree": 4, "disagree": 0}, "on_each_pair's_order": {"agree": 6, "disagree": 0}, "mean_difference": -0.1, "mean_absolute_difference_as_percent_of_the_mean_size": 10.5, "mean_absolute_difference_in_changes_between_members_as_percent_of_their_mean_size": 6.1}, "CCSD(T) against ωB97M-V": {"on_each_member's_sign": {"agree": 4, "disagree": 0}, "on_each_pair's_order": {"agree": 6, "disagree": 0}, "mean_difference": -0.0325, "mean_absolute_difference_as_percent_of_the_mean_size": 5.0, "mean_absolute_difference_in_changes_between_members_as_percent_of_their_mean_size": 4.0}}}, {"quantity": "the threshold at 0 K of dissociative ionisation, in eV", "methods_and_checks": ["A threshold is the least energy that an electron has to bring for the parts at rest, with no barrier or resonance calculated, and a negative one means that the step gives out energy. Single points in PySCF, in a triple-zeta basis with diffuse functions (quadruple zeta for CCSD(T)), on ωB97X-D3(BJ) structures, with a shared spin–orbit shift and, unless the value is vertical, zero-point energy. A member may never have been made. Each ion has the lowest form that any start reached. Other isomers weren't searched for, and may lie lower. The check that follows covers only the members that are marked as within it. On 16 measured thresholds of dissociative ionisation (of halomethanes, three hydrides and three carbonyls), ωB97M-V is off by a mean of 0.25 eV (2.1%), which passes the limit of 3% that was set beforehand, as do its trends."], "members": [{"member": "e⁻ + CF2 → CF⁺ + F + 2 e⁻ (X = F)", "note": "It's within the check.", "ωB97M-V": 14.47, "PBE0-D3(BJ)": 14.63, "r²SCAN-D4": 14.73, "B2GP-PLYP-D3(BJ)": 14.43, "CCSD(T)": 14.35}, {"member": "e⁻ + CFCl → CF⁺ + Cl + 2 e⁻ (X = Cl)", "note": "It's within the check.", "ωB97M-V": 12.57, "PBE0-D3(BJ)": 12.85, "r²SCAN-D4": 12.94, "B2GP-PLYP-D3(BJ)": 12.51, "CCSD(T)": 12.44}, {"member": "e⁻ + CFBr → CF⁺ + Br + 2 e⁻ (X = Br)", "note": "It's within the check.", "ωB97M-V": 11.75, "PBE0-D3(BJ)": 12.15, "r²SCAN-D4": 12.29, "B2GP-PLYP-D3(BJ)": 11.81, "CCSD(T)": 11.72}, {"member": "e⁻ + CFI → CF⁺ + I + 2 e⁻ (X = I)", "note": "It's within the check.", "ωB97M-V": 10.95, "PBE0-D3(BJ)": 11.42, "r²SCAN-D4": 11.55, "B2GP-PLYP-D3(BJ)": 11.07, "CCSD(T)": 10.97}], "agreement": {"margin": 0.05, "all methods": {"on_each_member's_sign": {"agree": 4, "disagree": 0}, "on_each_pair's_order": {"agree": 6, "disagree": 0}}, "PBE0-D3(BJ) against ωB97M-V": {"on_each_member's_sign": {"agree": 4, "disagree": 0}, "on_each_pair's_order": {"agree": 6, "disagree": 0}, "mean_difference": 0.328, "mean_absolute_difference_as_percent_of_the_mean_size": 2.6, "mean_absolute_difference_in_changes_between_members_as_percent_of_their_mean_size": 9.2}, "r²SCAN-D4 against ωB97M-V": {"on_each_member's_sign": {"agree": 4, "disagree": 0}, "on_each_pair's_order": {"agree": 6, "disagree": 0}, "mean_difference": 0.442, "mean_absolute_difference_as_percent_of_the_mean_size": 3.6, "mean_absolute_difference_in_changes_between_members_as_percent_of_their_mean_size": 10.5}, "B2GP-PLYP-D3(BJ) against ωB97M-V": {"on_each_member's_sign": {"agree": 4, "disagree": 0}, "on_each_pair's_order": {"agree": 6, "disagree": 0}, "mean_difference": 0.02, "mean_absolute_difference_as_percent_of_the_mean_size": 0.6, "mean_absolute_difference_in_changes_between_members_as_percent_of_their_mean_size": 5.6}, "CCSD(T) against ωB97M-V": {"on_each_member's_sign": {"agree": 4, "disagree": 0}, "on_each_pair's_order": {"agree": 6, "disagree": 0}, "mean_difference": -0.065, "mean_absolute_difference_as_percent_of_the_mean_size": 0.6, "mean_absolute_difference_in_changes_between_members_as_percent_of_their_mean_size": 4.7}}}, {"quantity": "the threshold at 0 K of dissociative attachment, with the electron on what remains, in eV", "methods_and_checks": ["A threshold is the least energy that an electron has to bring for the parts at rest, with no barrier or resonance calculated, and a negative one means that the step gives out energy. Single points in PySCF, in a triple-zeta basis with diffuse functions (quadruple zeta for CCSD(T)), on ωB97X-D3(BJ) structures, with a shared spin–orbit shift and, unless the value is vertical, zero-point energy. A member may never have been made. Each ion has the lowest form that any start reached. Other isomers weren't searched for, and may lie lower. Thresholds of attachment aren't checked against measurements."], "members": [{"member": "e⁻ + CF2 → CF⁻ + F (X = F)", "ωB97M-V": 4.92, "PBE0-D3(BJ)": 4.66, "r²SCAN-D4": 4.58, "B2GP-PLYP-D3(BJ)": 4.75, "CCSD(T)": 4.86}, {"member": "e⁻ + CFCl → CF⁻ + Cl (X = Cl)", "ωB97M-V": 3.01, "PBE0-D3(BJ)": 2.88, "r²SCAN-D4": 2.8, "B2GP-PLYP-D3(BJ)": 2.83, "CCSD(T)": 2.95}, {"member": "e⁻ + CFBr → CF⁻ + Br (X = Br)", "ωB97M-V": 2.2, "PBE0-D3(BJ)": 2.18, "r²SCAN-D4": 2.14, "B2GP-PLYP-D3(BJ)": 2.13, "CCSD(T)": 2.23}, {"member": "e⁻ + CFI → CF⁻ + I (X = I)", "ωB97M-V": 1.4, "PBE0-D3(BJ)": 1.45, "r²SCAN-D4": 1.4, "B2GP-PLYP-D3(BJ)": 1.39, "CCSD(T)": 1.48}], "agreement": {"margin": 0.05, "all methods": {"on_each_member's_sign": {"agree": 4, "disagree": 0}, "on_each_pair's_order": {"agree": 6, "disagree": 0}}, "PBE0-D3(BJ) against ωB97M-V": {"on_each_member's_sign": {"agree": 4, "disagree": 0}, "on_each_pair's_order": {"agree": 6, "disagree": 0}, "mean_difference": -0.09, "mean_absolute_difference_as_percent_of_the_mean_size": 4.0, "mean_absolute_difference_in_changes_between_members_as_percent_of_their_mean_size": 9.1}, "r²SCAN-D4 against ωB97M-V": {"on_each_member's_sign": {"agree": 4, "disagree": 0}, "on_each_pair's_order": {"agree": 6, "disagree": 0}, "mean_difference": -0.152, "mean_absolute_difference_as_percent_of_the_mean_size": 5.3, "mean_absolute_difference_in_changes_between_members_as_percent_of_their_mean_size": 10.3}, "B2GP-PLYP-D3(BJ) against ωB97M-V": {"on_each_member's_sign": {"agree": 4, "disagree": 0}, "on_each_pair's_order": {"agree": 6, "disagree": 0}, "mean_difference": -0.107, "mean_absolute_difference_as_percent_of_the_mean_size": 3.7, "mean_absolute_difference_in_changes_between_members_as_percent_of_their_mean_size": 5.4}, "CCSD(T) against ωB97M-V": {"on_each_member's_sign": {"agree": 4, "disagree": 0}, "on_each_pair's_order": {"agree": 6, "disagree": 0}, "mean_difference": -0.0025, "mean_absolute_difference_as_percent_of_the_mean_size": 2.0, "mean_absolute_difference_in_changes_between_members_as_percent_of_their_mean_size": 4.5}}}]}